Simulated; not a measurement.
{"formula": "Cs3GeF7", "space_group": "P4/mbm", "property": "phonon spectrum", "method": {"name": "harmonic phonons by finite displacements in r²SCAN", "program": "The DFT code for the forces and phonopy 4.13 for the interpolation, with our own scripts for the force constants and sums", "known_error": "In our tests of r²SCAN on insulators without moments, the highest optical frequency at Γ, without any longitudinal shift, was typically 1.3% from the measured one (91 crystals) and the entropy at 298 K 1.2% (62), with nine in ten within about 6 and 4%, but one soft polar mode was 30% too low."}, "notes": ["The force constants are from frozen waves at 6 distinct wavevectors, on a superlattice that is at least 12 Å across.", "The LO–TO splitting is from Born charges and ε∞ found by perturbation theory with r²SCAN.", "The optical frequencies at Γ are without the shift of the longitudinal modes.", "The sums over the modes are given whether or not the crystal survives to each temperature, and leave out anharmonicity and thermal expansion.", "An instability between the calculated wavevectors could be missed, as could a weak one to a uniform strain.", "The Debye temperature is that of a Debye spectrum with the same mean frequency, and can lie far from the usual one, which rests on the sound waves.", "The dispersion's lines are in the reciprocal axes of the conventional cell, and run from Γ up to the wave that doubles the primitive cell. A point with * is interpolated, which is least sure for the lowest branches, and can make a real mode imaginary. At ζ = 0 the longitudinal modes have their shift for that direction.", "The remaining notes are on the crystal's structure and ground state.", "The gap of a halide in r²SCAN is typically 25 to 35% too narrow, by our tests."], "caution": "Some of these results are doubtful; see the notes after them.", "structure": {"cell": {"a": 8.349, "c": 6.26}, "sites": [["Cs", "2a", 0, 0, 0], ["Cs", "4h", 0.1924, 0.6924, 0.5], ["Ge", "2d", 0, 0.5, 0], ["F", "2b", 0, 0, 0.5], ["F", "4g", 0.1527, 0.6527, 0], ["F", "8k", 0.3924, 0.8924, 0.2054]], "relaxed_in": "r²SCAN", "starting_structure": "a measured one from the Crystallography Open Database"}, "values": {"has_imaginary_modes": null, "highest_frequency_cm-1": 622, "optical_frequencies_at_gamma_cm-1": [42, 42, 43, 45, 50, 50, 51, 57, 60, 60, 66, 66, 66, 66, 75, 76, 76, 80, 80, 82, 83, 86, 86, 86, 89, 90, 90, 92, 105, 125, 125, 166, 166, 203, 205, 208, 208, 216, 221, 314, 315, 315, 316, 316, 323, 335, 335, 337, 338, 344, 344, 471, 471, 475, 488, 582, 582, 585, 586, 607, 607, 608, 608], "highest_longitudinal_frequency_at_gamma_cm-1": 620, "frequencies_at_zone_boundary_cm-1": {"M": [5, 5, 34, 34, 42, 42, 44, 44, 55, 55, 56, 56, 63, 63, 66, 66, 74, 74, 77, 77, 79, 79, 83, 83, 87, 87, 90, 90, 97, 97, 99, 99, 126, 126, 177, 177, 204, 204, 209, 209, 219, 219, 314, 314, 316, 316, 316, 316, 335, 335, 337, 337, 358, 358, 471, 471, 483, 483, 583, 583, 586, 586, 608, 608, 619, 619], "A": [24, 24, 37, 37, 47, 47, 48, 48, 52, 52, 59, 59, 62, 62, 69, 69, 69, 69, 79, 79, 84, 84, 87, 87, 89, 89, 91, 91, 98, 98, 126, 126, 135, 135, 167, 167, 204, 204, 209, 209, 221, 221, 311, 311, 314, 314, 322, 322, 333, 333, 350, 350, 353, 353, 478, 478, 481, 481, 579, 579, 599, 599, 605, 605, 608, 608], "X": [31, 31, 35, 35, 35, 35, 50, 50, 51, 51, 55, 55, 62, 62, 66, 66, 75, 75, 76, 76, 78, 78, 80, 80, 84, 84, 87, 87, 97, 97, 100, 100, 146, 146, 166, 166, 204, 204, 208, 208, 219, 219, 315, 315, 316, 316, 316, 316, 337, 337, 339, 339, 354, 354, 471, 471, 481, 481, 586, 586, 593, 593, 608, 608, 611, 611], "Z": [35, 39, 39, 42, 42, 44, 44, 45, 51, 51, 53, 56, 66, 68, 68, 69, 71, 72, 73, 73, 78, 80, 80, 85, 90, 90, 92, 92, 104, 106, 126, 126, 132, 150, 164, 164, 204, 204, 208, 208, 218, 224, 310, 315, 316, 322, 322, 324, 333, 333, 340, 340, 348, 362, 474, 480, 480, 485, 579, 579, 589, 599, 599, 607, 608, 622], "R": [35, 35, 38, 38, 43, 43, 46, 46, 50, 50, 59, 59, 64, 64, 67, 67, 74, 74, 78, 78, 83, 83, 84, 84, 86, 86, 88, 88, 101, 101, 137, 137, 146, 146, 152, 152, 204, 204, 208, 208, 221, 221, 311, 311, 316, 316, 322, 322, 335, 335, 344, 344, 353, 353, 478, 478, 481, 481, 583, 583, 599, 599, 601, 601, 608, 608]}, "dispersion_cm-1": {"(ζ, 0, 0)": {"ζ = 0": [0, 0, 0, 42, 43, 44, 45, 50, 51, 52, 57, 60, 62, 66, 66, 66, 66, 75, 76, 76, 80, 81, 82, 83, 86, 86, 86, 89, 90, 93, 99, 105, 125, 156, 166, 175, 203, 205, 208, 208, 216, 221, 314, 315, 315, 316, 316, 323, 335, 337, 338, 344, 344, 358, 471, 471, 475, 488, 582, 585, 586, 604, 607, 608, 608, 615], "ζ = 1/4*": [17, 19, 24, 38, 39, 44, 44, 49, 51, 53, 54, 60, 61, 66, 66, 69, 69, 74, 76, 77, 77, 81, 81, 82, 83, 86, 86, 87, 94, 96, 99, 104, 132, 154, 165, 171, 203, 205, 208, 208, 217, 221, 314, 315, 315, 316, 316, 320, 336, 337, 338, 343, 348, 357, 471, 471, 477, 486, 586, 586, 586, 601, 608, 608, 608, 614], "ζ = 1/2": [31, 31, 35, 35, 35, 35, 50, 50, 51, 51, 55, 55, 62, 62, 66, 66, 75, 75, 76, 76, 78, 78, 80, 80, 84, 84, 87, 87, 97, 97, 100, 100, 146, 146, 166, 166, 204, 204, 208, 208, 219, 219, 315, 315, 316, 316, 316, 316, 337, 337, 339, 339, 354, 354, 471, 471, 481, 481, 586, 586, 593, 593, 608, 608, 611, 611]}, "(ζ, ζ, 0)": {"ζ = 0": [0, 0, 0, 42, 43, 44, 45, 50, 51, 52, 57, 60, 62, 66, 66, 66, 66, 75, 76, 76, 80, 81, 82, 83, 86, 86, 86, 89, 90, 93, 99, 105, 125, 156, 166, 175, 203, 205, 208, 208, 216, 221, 314, 315, 315, 316, 316, 323, 335, 337, 338, 344, 344, 358, 471, 471, 475, 488, 582, 585, 586, 604, 607, 608, 608, 615], "ζ = 1/4*": [10, 25, 28, 37, 39, 44, 45, 50, 51, 52, 53, 58, 58, 66, 66, 71, 72, 75, 75, 76, 77, 78, 80, 83, 86, 87, 89, 89, 91, 97, 101, 103, 126, 149, 166, 176, 204, 205, 208, 209, 217, 220, 314, 315, 315, 316, 316, 318, 335, 337, 338, 340, 352, 358, 471, 471, 478, 486, 582, 586, 586, 595, 608, 608, 613, 617], "ζ = 1/2": [5, 5, 34, 34, 42, 42, 44, 44, 55, 55, 56, 56, 63, 63, 66, 66, 74, 74, 77, 77, 79, 79, 83, 83, 87, 87, 90, 90, 97, 97, 99, 99, 126, 126, 177, 177, 204, 204, 209, 209, 219, 219, 314, 314, 316, 316, 316, 316, 335, 335, 337, 337, 358, 358, 471, 471, 483, 483, 583, 583, 586, 586, 608, 608, 619, 619]}, "(0, 0, ζ)": {"ζ = 0": [0, 0, 0, 42, 42, 43, 45, 50, 50, 57, 57, 60, 60, 66, 66, 66, 66, 75, 76, 76, 80, 80, 82, 86, 86, 86, 89, 89, 90, 90, 93, 125, 125, 155, 166, 166, 203, 205, 208, 208, 216, 221, 314, 315, 315, 316, 316, 323, 335, 335, 337, 344, 344, 362, 471, 471, 475, 488, 582, 582, 586, 607, 607, 608, 608, 620], "ζ = 1/4*": [24, 24, 40, 40, 44, 44, 44, 46, 46, 56, 56, 59, 61, 66, 66, 68, 69, 73, 73, 74, 76, 82, 82, 84, 89, 89, 90, 90, 100, 102, 112, 125, 125, 151, 165, 165, 204, 205, 208, 208, 217, 223, 311, 315, 315, 319, 319, 324, 334, 334, 342, 342, 343, 362, 475, 475, 475, 486, 581, 581, 587, 603, 603, 608, 608, 621], "ζ = 1/2": [35, 39, 39, 42, 42, 44, 44, 45, 51, 51, 53, 56, 66, 68, 68, 69, 71, 72, 73, 73, 78, 80, 80, 85, 90, 90, 92, 92, 104, 106, 126, 126, 132, 150, 164, 164, 204, 204, 208, 208, 218, 224, 310, 315, 316, 322, 322, 324, 333, 333, 340, 340, 348, 362, 474, 480, 480, 485, 579, 579, 589, 599, 599, 607, 608, 622]}}, "density_of_states": {"bin_width_cm-1": 40, "percent_of_modes": [6, 26, 15, 5, 2, 9, 0, 8, 10, 0, 0, 4, 2, 0, 6, 6]}, "mean_frequency_cm-1": 223, "mean_frequency_by_element_cm-1": {"Cs": 61, "Ge": 309, "F": 280}, "debye_temperature_of_the_mean_frequency_K": 428, "widest_gap_cm-1": 109, "branch_groups": [{"branches": 36, "range_cm-1": [0, 177], "kinetic_energy_percent": {"Cs": 50, "F": 43}}, {"branches": 4, "range_cm-1": [203, 209], "kinetic_energy_percent": {"F": 100}}, {"branches": 2, "range_cm-1": [216, 224], "kinetic_energy_percent": {"F": 100}}, {"branches": 6, "range_cm-1": [310, 324], "kinetic_energy_percent": {"F": 99}}, {"branches": 6, "range_cm-1": [333, 362], "kinetic_energy_percent": {"F": 70, "Ge": 30}}, {"branches": 4, "range_cm-1": [471, 488], "kinetic_energy_percent": {"F": 100}}, {"branches": 8, "range_cm-1": [579, 622], "kinetic_energy_percent": {"F": 78, "Ge": 22}}], "zero_point_energy_meV_per_atom": 41.5, "vibrational_free_energy_meV_per_atom": {"50 K": 40, "100 K": 34, "200 K": 12, "298 K": -19, "600 K": -156, "1000 K": -396}, "vibrational_entropy_J_per_K_mol_atoms": {"50 K": 6.9, "100 K": 15.0, "200 K": 26.7, "298 K": 34.9, "600 K": 51.0, "1000 K": 63.5}, "isochoric_heat_capacity_J_per_K_mol_atoms": {"50 K": 9.4, "100 K": 14.2, "200 K": 19.4, "298 K": 21.7, "600 K": 24.0, "1000 K": 24.6}, "isochoric_specific_heat_at_298_K_J_per_g_K": 0.396, "mean_on_site_force_constant_N_per_m": {"Cs": 34, "Ge": 607, "F": 125}, "rms_displacement_along_one_axis_at_298_K_Å": null, "rms_displacement_along_one_axis_at_0_K_Å": null, "rms_displacement_by_axis_at_298_K_Å": null}, "ground_state": {"method": "r²SCAN", "program": "dft", "energy_above_hull_meV_per_atom": 0, "magnetic_order": "none"}, "notes_on_the_results": {"notes": ["The mode of 5 cm⁻¹ at M is within the calculation's noise of zero, and so might be imaginary.", "The zone's boundary is listed only where a wave doubles the cell. The softest mode there has 73% of its kinetic energy on Cs and 27% on F, and moves the atoms mostly perpendicular to c. Cs moves furthest.", "A mode at Γ or on the zone's boundary is too soft, beside the calculation's noise, to be sure of its frequency or that it's real, so the displacements are unsettled and may be far off, and the sums at 50 to 200 K are less sure than the rest."]}, "run_times": {"this_property": ["r²SCAN single point (22 atoms, 32 k-points): 20 s on 4 vCPUs (AMD EPYC).", "r²SCAN single point, 52 runs: from 8 s (22 atoms, 32 k-points) to 22 s (44 atoms, 16 k-points) on 16 vCPUs (AMD EPYC), summing to 13 min.", "r²SCAN DFPT permittivity and Born charges with their ground state (22 atoms, 24 k-points, further k-points of its own for the field's response): 14 s on 16 vCPUs (AMD EPYC).", "phonopy, phonon spectrum and thermal properties from given force constants (22 atoms): 4 s on 4 vCPUs (AMD EPYC).", "phonopy, phonon density of states from given force constants (22 atoms): 2 s on 4 vCPUs (AMD EPYC).", "phonopy, phonon dispersion from given force constants (22 atoms): 2 s on 4 vCPUs (AMD EPYC).", "Together these used 3.5 vCPU-hours."]}}